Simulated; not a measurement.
{"material": "amorphous Nb₀.₇Al₀.₃O₂.₂ on monolayer WSe₂", "family": "amorphous insulators on monolayer channels", "design": {"channel": "WSe2", "host": "Nb", "guest": "Al", "share": 0.3, "nitrogen": 0}, "what": "one cell of amorphous Nb₀.₇Al₀.₃O₂.₂", "formula": "Al9Nb21O66", "method": "Quenched from the melt with the learned potential PET-MAD, which also gave the vibrations, and relaxed with its cell in r²SCAN (our DFT code). The gap with vibrations is from one snapshot, so its difference from the gap at rest is noisy. A gap is at Γ. It passes over one filled level for every 20 anions, and up to as many empty ones that are spread over fewer than ten atoms. The number of empty levels that are passed over is 0 in r²SCAN, 0 in HSE06, and in dielectric-dependent PBE0 0 at rest and 2 in the snapshot. So those four gaps may not all end on the same level. With no empty level passed over in each, and the same filled ones, the gaps would be 3.62, 4.68, 5.56 and 5.20 eV. Our DFT code is version 0.2.0, and VASP is version 6.6.1, in our patched build r10. PET-MAD gives forces in two ways, as the gradient of its energy and by a quicker direct prediction, which needn't agree with it. This cell was quenched with the gradient, and the glasses in the method's own check against measurements with the direct forces. The optical permittivity is from r²SCAN in VASP.", "check_against_measurements": {"summary": "This method failed its check, against 20 barriers for holes by photoemission on MoS₂ and WS₂ of one or more layers. A change of insulator was 1.31 eV off (root mean square), where 0.5 was allowed and predicting no change gives 1.28. The values were 1.0 eV off, and the worst, one each of TiO₂ and ZnO, 2.5 eV. Three changes of channel on silica were 0.95 eV off, against 0.57. Six conduction edges by internal photoemission were from 0.4 eV too low to 1.4 eV too high. These figures are from before hydrogen was tethered to the anions in the melt. The channel's gap, which the barrier for electrons subtracts, is unchecked, as are the density, the permittivity and the bonds.", "properties": {}}, "caveats": ["By our own rule, a cell is partly crystallised if its cations' strongest Bragg peak is over half a perfect crystal's. Glassy ones have 0.15 to 0.4 of it, and some lie between.", "The hybrid's gaps of these glasses can miss those of real films by about 2 eV either way. Silica's is 9.9 eV against a measured 8.9 (Afanas'ev and Stesmans, 2000)."], "quench_ps": 14.4, "partly_crystallised": false, "density_g_cm3": 3.651, "optical_permittivity_zz": 3.822, "gap_ev": {"r2scan": 3.617, "hse06": 4.684, "dielectric_dependent_pbe0": 5.558, "dielectric_dependent_pbe0_with_vibrations": 5.498}, "cations": {"Al": {"anions_around": 4.111, "median_bond_angstrom": 1.769}, "Nb": {"anions_around": 5.238, "median_bond_angstrom": 1.923}}, "largest_force_left_ev_angstrom": 0.014, "structure_from_learned_potential": {"lattice_angstrom": [[11.439, 0.0, 0.0], [0.0, 11.439, 0.0], [0.0, 0.0, 11.439]], "sites_fractional": [["Al", 0.8788, 0.0937, 0.9921], ["O", 0.8499, 0.8303, 0.6147], ["O", 0.0048, 0.465, 0.8777], ["O", 0.7644, 0.3638, 0.5092], ["Nb", 0.1518, 0.3897, 0.8014], ["Nb", 0.8975, 0.536, 0.7614], ["Nb", 0.0409, 0.4161, 0.0467], ["Nb", 0.6908, 0.8288, 0.6459], ["O", 0.1774, 0.2809, 0.6899], ["O", 0.6246, 0.8481, 0.4973], ["O", 0.1912, 0.8616, 0.7396], ["Nb", 0.8452, 0.8044, 0.9676], ["O", 0.8935, 0.4775, 0.085], ["O", 0.4741, 0.0163, 0.4298], ["O", 0.9874, 0.6415, 0.2375], ["Nb", 0.509, 0.2243, 0.3106], ["Nb", 0.958, 0.1858, 0.2421], ["O", 0.0909, 0.085, 0.7534], ["Al", 0.9141, 0.9194, 0.507], ["O", 0.0269, 0.0512, 0.9835], ["O", 0.7857, 0.9729, 0.9668], ["O", 0.2558, 0.081, 0.5621], ["O", 0.798, 0.7048, 0.0918], ["O", 0.2367, 0.4136, 0.2764], ["O", 0.1291, 0.3085, 0.9442], ["Al", 0.3736, 0.5689, 0.7597], ["O", 0.0755, 0.5047, 0.685], ["O", 0.4046, 0.8765, 0.636], ["Nb", 0.6474, 0.9894, 0.4047], ["Al", 0.577, 0.699, 0.8572], ["Al", 0.1734, 0.5668, 0.58], ["O", 0.2487, 0.6537, 0.2649], ["O", 0.9692, 0.8334, 0.3937], ["O", 0.2756, 0.463, 0.5185], ["Al", 0.3203, 0.7851, 0.7239], ["Al", 0.2697, 0.5299, 0.1795], ["O", 0.6679, 0.5201, 0.1687], ["Nb", 0.0901, 0.9442, 0.838], ["O", 0.9654, 0.8524, 0.0663], ["O", 0.4313, 0.83, 0.2235], ["Nb", 0.1134, 0.9497, 0.1072], ["O", 0.8689, 0.5723, 0.5949], ["O", 0.7035, 0.2134, 0.6787], ["O", 0.8867, 0.2005, 0.3827], ["O", 0.0599, 0.0614, 0.2305], ["O", 0.6127, 0.3507, 0.9535], ["Nb", 0.5571, 0.4652, 0.0642], ["O", 0.6284, 0.1248, 0.8875], ["O", 0.9379, 0.2183, 0.6095], ["O", 0.3442, 0.2006, 0.3345], ["O", 0.142, 0.8402, 0.2194], ["O", 0.5126, 0.0895, 0.2092], ["Nb", 0.7917, 0.5275, 0.4556], ["O", 0.9506, 0.8674, 0.835], ["Nb", 0.7913, 0.2116, 0.5354], ["Nb", 0.2653, 0.3306, 0.4063], ["O", 0.4516, 0.3604, 0.4288], ["O", 0.791, 0.0217, 0.4958], ["O", 0.6243, 0.5309, 0.4728], ["O", 0.1834, 0.8914, 0.966], ["O", 0.6406, 0.6919, 0.715], ["O", 0.7873, 0.4271, 0.7826], ["O", 0.8479, 0.1494, 0.1326], ["O", 0.6426, 0.1727, 0.4066], ["O", 0.8474, 0.2152, 0.9021], ["Nb", 0.8238, 0.5837, 0.2019], ["O", 0.4237, 0.6493, 0.4254], ["Nb", 0.0774, 0.7296, 0.3329], ["Al", 0.354, 0.7447, 0.326], ["Nb", 0.0933, 0.1479, 0.5978], ["O", 0.5681, 0.5781, 0.9481], ["Nb", 0.7036, 0.2572, 0.8442], ["O", 0.6446, 0.9457, 0.7441], ["O", 0.1319, 0.2542, 0.4573], ["O", 0.6901, 0.9369, 0.2715], ["Nb", 0.4673, 0.5136, 0.5018], ["O", 0.4729, 0.5078, 0.6634], ["O", 0.4214, 0.7075, 0.8187], ["Nb", 0.4328, 0.9666, 0.1337], ["O", 0.041, 0.3123, 0.1768], ["O", 0.2797, 0.0146, 0.1241], ["O", 0.2756, 0.8469, 0.4166], ["O", 0.5044, 0.9516, 0.9907], ["O", 0.668, 0.8058, 0.9199], ["O", 0.4054, 0.5038, 0.1137], ["Al", 0.6375, 0.9662, 0.9029], ["O", 0.03, 0.0132, 0.5364], ["O", 0.2909, 0.4668, 0.8329], ["Nb", 0.3465, 0.9597, 0.5108], ["O", 0.1063, 0.6417, 0.4683], ["O", 0.2742, 0.6478, 0.6668], ["O", 0.1536, 0.522, 0.0785], ["O", 0.5418, 0.3256, 0.198], ["O", 0.7752, 0.6557, 0.3488], ["O", 0.8647, 0.4592, 0.328], ["O", 0.8623, 0.6626, 0.8559]]}, "structure_after_r2scan": {"lattice_angstrom": [[11.223, -0.02, 0.181], [-0.02, 11.766, -0.232], [0.181, -0.232, 11.201]], "sites_fractional": [["Al", 0.8895, 0.0917, 0.9823], ["O", 0.823, 0.8493, 0.6142], ["O", 0.0035, 0.4611, 0.8793], ["O", 0.7619, 0.3641, 0.519], ["Nb", 0.1517, 0.3904, 0.7974], ["Nb", 0.8973, 0.5292, 0.7588], ["Nb", 0.0371, 0.4147, 0.0475], ["Nb", 0.659, 0.8386, 0.6359], ["O", 0.1717, 0.2813, 0.6806], ["O", 0.6261, 0.86, 0.4724], ["O", 0.2273, 0.8916, 0.7128], ["Nb", 0.8542, 0.8008, 0.9596], ["O", 0.8877, 0.4778, 0.0872], ["O", 0.4588, 0.0072, 0.4458], ["O", 0.9906, 0.6401, 0.2418], ["Nb", 0.5089, 0.2369, 0.3139], ["Nb", 0.9633, 0.1843, 0.2388], ["O", 0.0831, 0.0849, 0.7517], ["Al", 0.8957, 0.9264, 0.5024], ["O", 0.0394, 0.0439, 0.9786], ["O", 0.802, 0.9683, 0.9545], ["O", 0.2507, 0.0801, 0.565], ["O", 0.8069, 0.7084, 0.0922], ["O", 0.2276, 0.4197, 0.2821], ["O", 0.1285, 0.3084, 0.9373], ["Al", 0.37, 0.5775, 0.7709], ["O", 0.0742, 0.5048, 0.6844], ["O", 0.4387, 0.8557, 0.6311], ["Nb", 0.6366, 0.9967, 0.3845], ["Al", 0.5829, 0.6988, 0.8577], ["Al", 0.1715, 0.5768, 0.5843], ["O", 0.2511, 0.6557, 0.2674], ["O", 0.9606, 0.8321, 0.3946], ["O", 0.2702, 0.4691, 0.5207], ["Al", 0.3374, 0.7879, 0.7273], ["Al", 0.2646, 0.5292, 0.1836], ["O", 0.6626, 0.5323, 0.169], ["Nb", 0.1044, 0.947, 0.8298], ["O", 0.9758, 0.8503, 0.061], ["O", 0.4392, 0.8262, 0.235], ["Nb", 0.1206, 0.9424, 0.1067], ["O", 0.8657, 0.5671, 0.596], ["O", 0.6912, 0.209, 0.684], ["O", 0.8801, 0.2089, 0.3773], ["O", 0.0635, 0.0583, 0.2261], ["O", 0.6131, 0.3494, 0.9537], ["Nb", 0.5593, 0.4703, 0.0605], ["O", 0.6415, 0.1207, 0.9064], ["O", 0.9287, 0.2135, 0.6097], ["O", 0.3389, 0.2119, 0.3146], ["O", 0.1449, 0.8382, 0.2196], ["O", 0.521, 0.0818, 0.2382], ["Nb", 0.7846, 0.5193, 0.4553], ["O", 0.976, 0.8534, 0.8246], ["Nb", 0.7812, 0.2131, 0.5338], ["Nb", 0.2567, 0.3308, 0.4044], ["O", 0.4404, 0.3539, 0.4385], ["O", 0.7815, 0.0313, 0.4804], ["O", 0.6135, 0.5098, 0.4517], ["O", 0.1973, 0.8905, 0.9541], ["O", 0.6326, 0.6996, 0.705], ["O", 0.7908, 0.4195, 0.7839], ["O", 0.8537, 0.1455, 0.1282], ["O", 0.6329, 0.1789, 0.4158], ["O", 0.861, 0.2109, 0.8965], ["Nb", 0.8226, 0.5944, 0.203], ["O", 0.4221, 0.649, 0.4347], ["Nb", 0.0778, 0.7333, 0.3385], ["Al", 0.3575, 0.7421, 0.3355], ["Nb", 0.0867, 0.143, 0.5944], ["O", 0.5725, 0.5773, 0.9419], ["Nb", 0.7091, 0.2483, 0.8502], ["O", 0.6261, 0.9489, 0.7514], ["O", 0.1244, 0.2463, 0.4488], ["O", 0.6927, 0.9386, 0.2508], ["Nb", 0.4569, 0.5138, 0.5043], ["O", 0.4729, 0.5191, 0.6665], ["O", 0.4225, 0.7118, 0.832], ["Nb", 0.4437, 0.9605, 0.1519], ["O", 0.0407, 0.3104, 0.1734], ["O", 0.2905, 0.0034, 0.1327], ["O", 0.2705, 0.8401, 0.4297], ["O", 0.5162, 0.9477, 0.0046], ["O", 0.677, 0.8047, 0.9197], ["O", 0.4037, 0.4992, 0.1154], ["Al", 0.6468, 0.9644, 0.9089], ["O", 0.0193, 0.0128, 0.5301], ["O", 0.2901, 0.4697, 0.8333], ["Nb", 0.3378, 0.9477, 0.5348], ["O", 0.1055, 0.6533, 0.4769], ["O", 0.2704, 0.6553, 0.6802], ["O", 0.1513, 0.5191, 0.08], ["O", 0.5521, 0.3274, 0.1982], ["O", 0.7693, 0.6522, 0.3581], ["O", 0.8611, 0.4591, 0.3235], ["O", 0.8644, 0.6598, 0.855]]}, "run_times": ["r²SCAN and HSE06 on the channel in our DFT code, 2 runs (3 to 12 atoms): 24 to 45 s each on 16 vCPUs (AMD EPYC, Intel Xeon).", "melt and quench of the film with PET-MAD, 16 runs (140 atoms): 1,590 to 2,674 s each on 4 vCPUs (AMD EPYC).", "relaxation of the sheet on the film with PET-MAD and D3, 16 runs (176 atoms): 447 to 1,049 s each on 4 vCPUs (AMD EPYC).", "r²SCAN+rVV10 relaxation of the stack in our DFT code, 16 runs (176 atoms): 77 to 198 s each on 16 vCPUs (AMD EPYC, Intel Xeon).", "melt, quench and vibrations of the glass with PET-MAD, on its energy's gradient, 6 runs (96 atoms): 3,819 to 3,945 s each on 4 vCPUs (AMD EPYC).", "r²SCAN relaxation of the glass in our DFT code, 6 runs (96 atoms): 129 to 460 s each on 16 vCPUs (AMD EPYC, Intel Xeon).", "levels of the glass in our DFT code, once with HSE06 and twice with dielectric-dependent PBE0, 6 runs (96 atoms): 182 to 456 s each on 16 vCPUs (AMD EPYC, Intel Xeon)."]}